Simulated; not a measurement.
{"material": "InBi on diamond(001)", "family": "contacts to diamond", "design": {"semiconductor": "diamond", "face": "(001)", "contact": "InBi", "termination": null}, "name": "InBi on diamond(001)", "semiconductor": "diamond", "semiconductor_face": "(001)", "contact": "InBi", "contact_structure": "relaxed from COD 9008957", "contact_space_group": "P4/nmm", "spin": "none, so any magnetic order is left out", "terminating_element": null, "segregated_element": null, "method": "Periodic cells of alternating semiconductor and contact, each with two interfaces and its own orientation of the contact, which takes the strain. The learned potential PET-MAD chose each cell's endings and arrangement. Our DFT code then relaxed all but the semiconductor's middle in r²SCAN (PAW, 480 eV). That build's own runs of the bulk crystals set its energies and levels against tables of the crystals' lattices, energies of formation and HSE06 band edges. Those tables and the comparison with measurements were made beforehand, with older builds of our DFT code. The potential searched cell 2 twice, on slabs with 6 and with 12 Å of the contact, and the first structure was kept unless the second was over 0.02 J/m² lower by that potential. A barrier joins r²SCAN's Fermi level to the bulk's HSE06 band edges through the electrostatic potential in that middle, with spin–orbit coupling in the valence edge. It and the interface energy are means of the cell's two interfaces. The interface energy is against the bulk semiconductor and the strained contact, whose strain energy is the learned potential's, at the chemical potentials given, which are in the middle of any range that is left free, and against the pure element for any added atoms. That with no reservoir has each cell at the potentials that favour it least, of those that the two crystals allow. A relaxation has settled once its forces are under 0.12 eV/Å and the next step promises under 0.03 eV, or once they are under 0.35 eV/Å and two steps have gained under 0.03 eV.", "check_against_measurements": {"summary": "This method failed its comparison with measurements on such contacts. Against published hole barriers of 38 contacts on bare or terminated diamond, it was 0.62 eV off (root mean square), and 0.31 eV too high on average. The difference between two contacts or terminations was 0.66 eV off, which ties with the 0.67 eV of predicting none. Compounds and interface energies are unchecked. That comparison came before terminated faces were made to keep their order, and a rerun of most of those cases was no better. The calculated gap is 5.30 eV, against a measured 5.47 (as quoted by Baumann and Nemanich, Journal of Applied Physics 83, 2072, 1998). So these values are this method's, and aren't known to be a real contact's.", "properties": {}}, "notes": ["every interface is clean and at 0 K; the search lets the outer 3 to 4 Å of each crystal mix, which for a reactive metal can take up most or all of the contact, as that may be only 11 Å thick", "the search is short and can miss the lowest arrangement, and the barriers have no image lowering or band bending", "the k-mesh is shifted to leave out the zone's centre, so states at a band's very edge aren't sampled; a negative barrier means that the Fermi level lies in the band, and its size is rough", "VASP supplied the band edges' small steps from the k-mesh to the true extrema, and the spin–orbit shift"], "electron_barrier_eV": 4.35, "hole_barrier_eV": 0.95, "hse06_band_gap_eV": 5.3, "interface_energy_J_per_m2": 4.42, "interface_energy_with_no_reservoir_J_per_m2": 4.43, "values_are": "means over the cells", "cells_without_a_result": 0, "barrier_standard_error_eV": 0.08, "barrier_standard_error_is": "from the 0.14 eV by which such a contact's cells usually scatter", "chemical_potentials_against_the_elements_eV": {"C": 0.0, "In": -0.03, "Bi": -0.03}, "cells": [{"contact_face": "(001)", "contact_strains_percent": [3.6, 3.6], "area_angstrom2": 25.4, "formula": "C88Bi7In5", "electron_barrier_eV": 4.21, "hole_barrier_eV": 1.08, "interface_energy_J_per_m2": 4.42, "rough_electron_barriers_at_the_semiconductors_upper_and_lower_faces_from_the_field_in_its_middle_eV": [4.31, 4.11], "k_mesh": [6, 6, 1], "largest_force_eV_per_angstrom": 0.178, "relaxation_settled": true, "thickest_mixed_layer_angstrom": 0.0, "contact_atoms": 12, "contact_atoms_over_3.6_angstrom_from_the_semiconductors": 8, "structure_from_the_learned_potential": {"lattice_angstrom": [[5.035, 0.0, 0.0], [0.0, 5.035, 0.0], [1.932, 2.281, 36.747]], "species": ["In", "In", "Bi", "In", "Bi", "C", "C", "C", "C", "C", "C", "C", "C", "C", "C", "C", "C", "C", "C", "C", "C", "C", "C", "C", "C", "C", "C", "C", "C", "C", "C", "C", "C", "C", "C", "C", "C", "C", "C", "C", "C", "C", "C", "C", "C", "C", "C", "C", "C", "C", "C", "C", "C", "C", "C", "C", "C", "C", "C", "C", "C", "C", "C", "C", "C", "C", "C", "C", "C", "C", "C", "C", "C", "C", "C", "C", "C", "C", "C", "C", "C", "C", "C", "C", "C", "C", "C", "C", "C", "C", "C", "C", "C", "Bi", "Bi", "Bi", "In", "In", "Bi", "Bi"], "cartesian_positions_angstrom": [[4.368, 2.868, -16.04], [1.714, 0.097, -15.998], [4.237, 0.335, -14.254], [0.04, 3.771, -11.911], [2.554, 2.36, -11.58], [2.525, 4.197, -9.735], [2.521, 0.816, -9.735], [5.04, 4.315, -9.673], [5.038, 0.752, -9.599], [1.267, 1.176, -8.915], [3.77, 3.883, -8.917], [1.277, 3.881, -8.919], [3.774, 1.176, -8.916], [1.259, 2.525, -8.105], [3.779, 2.524, -8.106], [3.764, 5.038, -7.9], [1.281, 0.001, -7.9], [2.52, 2.524, -7.174], [0.002, 2.518, -7.18], [5.04, 0.0, -7.068], [2.521, 5.04, -7.051], [5.04, 1.274, -6.23], [2.519, 1.279, -6.224], [0.003, 3.762, -6.232], [2.521, 3.765, -6.222], [1.261, 1.28, -5.339], [1.261, 3.77, -5.34], [3.78, 1.276, -5.34], [3.78, 3.762, -5.338], [1.26, 0.007, -4.452], [3.775, 0.003, -4.454], [1.258, 2.525, -4.445], [3.778, 2.517, -4.444], [2.518, 2.518, -3.561], [2.518, 0.0, -3.561], [0.0, 2.518, -3.561], [0.0, 0.0, -3.561], [2.518, 3.777, -2.67], [2.518, 1.259, -2.67], [0.0, 3.777, -2.67], [0.0, 1.259, -2.67], [3.777, 1.259, -1.78], [3.777, 3.777, -1.78], [1.259, 1.259, -1.78], [1.259, 3.777, -1.78], [3.777, 2.518, -0.89], [3.777, 5.036, -0.89], [1.259, 2.518, -0.89], [1.259, 5.036, -0.89], [0.0, 0.0, 0.0], [0.0, 2.518, 0.0], [2.518, 0.0, 0.0], [2.518, 2.518, 0.0], [0.0, 1.259, 0.89], [0.0, 3.777, 0.89], [2.518, 1.259, 0.89], [2.518, 3.777, 0.89], [1.259, 3.777, 1.78], [1.259, 1.259, 1.78], [3.777, 3.777, 1.78], [3.777, 1.259, 1.78], [1.259, 0.0, 2.67], [1.259, 2.518, 2.67], [3.777, 0.0, 2.67], [3.777, 2.518, 2.67], [2.518, 2.518, 3.561], [2.518, 0.0, 3.561], [5.036, 2.518, 3.561], [5.036, 0.0, 3.561], [2.52, 3.79, 4.446], [-0.003, 3.791, 4.449], [-0.0, 1.244, 4.451], [2.515, 1.245, 4.448], [3.775, 3.791, 5.339], [1.258, 1.241, 5.338], [1.259, 3.791, 5.332], [3.774, 1.241, 5.337], [1.257, 2.517, 6.163], [3.776, 2.517, 6.17], [3.78, 5.034, 6.289], [1.255, 5.031, 6.289], [2.506, 2.521, 7.01], [0.009, 2.521, 7.012], [5.036, 5.032, 7.221], [2.518, 5.032, 7.215], [0.004, 1.357, 8.016], [2.51, 1.356, 8.012], [0.009, 3.681, 8.038], [2.511, 3.682, 8.034], [3.773, 1.747, 8.758], [3.777, 3.267, 8.775], [1.259, 1.69, 8.831], [1.263, 3.348, 8.844], [1.275, 0.162, 10.702], [3.789, 2.181, 11.081], [3.782, 4.896, 14.004], [1.266, 4.936, 15.728], [3.774, 2.371, 15.734], [1.253, 2.427, 17.507], [3.81, 4.841, 19.023]]}, "structure_relaxed_in_r2scan": {"lattice_angstrom": [[5.035, 0.0, 0.0], [0.0, 5.035, 0.0], [1.724, 2.354, 36.683]], "species": ["In", "In", "Bi", "In", "Bi", "C", "C", "C", "C", "C", "C", "C", "C", "C", "C", "C", "C", "C", "C", "C", "C", "C", "C", "C", "C", "C", "C", "C", "C", "C", "C", "C", "C", "C", "C", "C", "C", "C", "C", "C", "C", "C", "C", "C", "C", "C", "C", "C", "C", "C", "C", "C", "C", "C", "C", "C", "C", "C", "C", "C", "C", "C", "C", "C", "C", "C", "C", "C", "C", "C", "C", "C", "C", "C", "C", "C", "C", "C", "C", "C", "C", "C", "C", "C", "C", "C", "C", "C", "C", "C", "C", "C", "C", "Bi", "Bi", "Bi", "In", "In", "Bi", "Bi"], "cartesian_positions_angstrom": [[4.621, 2.95, -15.99], [2.045, 0.098, -15.876], [4.595, 0.352, -14.147], [-0.005, 3.65, -11.844], [2.512, 2.334, -11.56], [2.513, 4.173, -9.746], [2.509, 0.825, -9.743], [5.026, 4.291, -9.691], [5.029, 0.771, -9.645], [1.255, 1.168, -8.925], [3.763, 3.863, -8.927], [1.26, 3.868, -8.931], [3.766, 1.17, -8.926], [1.249, 2.517, -8.118], [3.773, 2.515, -8.117], [3.756, 5.03, -7.916], [1.267, -0.006, -7.916], [2.512, 2.517, -7.188], [-0.007, 2.518, -7.187], [5.032, -0.003, -7.075], [2.512, 5.033, -7.058], [5.031, 1.274, -6.237], [2.517, 1.276, -6.229], [-0.002, 3.759, -6.234], [2.514, 3.756, -6.228], [1.255, 1.273, -5.343], [1.256, 3.76, -5.338], [3.777, 1.273, -5.34], [3.775, 3.762, -5.34], [1.258, -0.001, -4.455], [3.776, -0.0, -4.454], [1.257, 2.516, -4.445], [3.776, 2.518, -4.447], [2.518, 2.518, -3.561], [2.518, 0.0, -3.561], [0.0, 2.518, -3.561], [0.0, 0.0, -3.561], [2.518, 3.777, -2.67], [2.518, 1.259, -2.67], [0.0, 3.777, -2.67], [0.0, 1.259, -2.67], [3.777, 1.259, -1.78], [3.777, 3.777, -1.78], [1.259, 1.259, -1.78], [1.259, 3.777, -1.78], [3.777, 2.518, -0.89], [3.777, 5.036, -0.89], [1.259, 2.518, -0.89], [1.259, 5.036, -0.89], [0.0, 0.0, 0.0], [0.0, 2.518, 0.0], [2.518, 0.0, 0.0], [2.518, 2.518, 0.0], [0.0, 1.259, 0.89], [0.0, 3.777, 0.89], [2.518, 1.259, 0.89], [2.518, 3.777, 0.89], [1.259, 3.777, 1.78], [1.259, 1.259, 1.78], [3.777, 3.777, 1.78], [3.777, 1.259, 1.78], [1.259, 0.0, 2.67], [1.259, 2.518, 2.67], [3.777, 0.0, 2.67], [3.777, 2.518, 2.67], [2.518, 2.518, 3.561], [2.518, 0.0, 3.561], [5.036, 2.518, 3.561], [5.036, 0.0, 3.561], [2.517, 3.792, 4.451], [0.0, 3.792, 4.45], [0.0, 1.244, 4.452], [2.514, 1.244, 4.452], [3.777, 3.793, 5.342], [1.257, 1.244, 5.343], [1.259, 3.796, 5.338], [3.775, 1.251, 5.342], [1.259, 2.525, 6.17], [3.774, 2.524, 6.184], [3.773, 5.039, 6.292], [1.256, 5.034, 6.294], [2.504, 2.523, 7.026], [0.011, 2.523, 7.022], [5.031, 5.036, 7.223], [2.516, 5.04, 7.223], [0.006, 1.351, 8.021], [2.502, 1.352, 8.025], [0.009, 3.692, 8.046], [2.509, 3.696, 8.046], [3.774, 1.746, 8.764], [3.776, 3.268, 8.78], [1.253, 1.681, 8.846], [1.259, 3.367, 8.857], [1.256, 0.172, 10.692], [3.774, 2.114, 11.062], [3.818, 4.843, 14.017], [1.298, 4.88, 15.769], [3.81, 2.326, 15.781], [1.3, 2.355, 17.584], [3.844, 4.906, 19.035]]}}, {"contact_face": "(101)", "contact_strains_percent": [4.5, 3.6], "area_angstrom2": 38.0, "formula": "C108Bi8In9", "electron_barrier_eV": 4.42, "hole_barrier_eV": 0.88, "interface_energy_J_per_m2": 4.27, "rough_electron_barriers_at_the_semiconductors_upper_and_lower_faces_from_the_field_in_its_middle_eV": [4.35, 4.48], "k_mesh": [6, 4, 1], "largest_force_eV_per_angstrom": 0.145, "relaxation_settled": true, "thickest_mixed_layer_angstrom": 0.0, "contact_atoms": 17, "contact_atoms_over_3.6_angstrom_from_the_semiconductors": 10, "structure_from_the_learned_potential": {"lattice_angstrom": [[5.035, 0.0, 0.0], [0.0, 7.553, 0.0], [-1.152, -0.538, 31.114]], "species": ["Bi", "In", "In", "Bi", "Bi", "C", "C", "C", "C", "C", "C", "C", "C", "C", "C", "C", "C", "C", "C", "C", "C", "C", "C", "C", "C", "C", "C", "C", "C", "C", "C", "C", "C", "C", "C", "C", "C", "C", "C", "C", "C", "C", "C", "C", "C", "C", "C", "C", "C", "C", "C", "C", "C", "C", "C", "C", "C", "C", "C", "C", "C", "C", "C", "C", "C", "C", "C", "C", "C", "C", "C", "C", "C", "C", "C", "C", "C", "C", "C", "C", "C", "C", "C", "C", "C", "C", "C", "C", "C", "C", "C", "C", "C", "C", "C", "C", "C", "C", "C", "C", "C", "C", "C", "C", "C", "C", "C", "C", "C", "C", "C", "C", "C", "In", "In", "In", "Bi", "Bi", "In", "In", "Bi", "Bi", "In", "In", "Bi"], "cartesian_positions_angstrom": [[1.266, 1.515, -11.972], [1.245, 6.053, -11.837], [1.254, 4.971, -9.222], [3.769, 2.749, -8.902], [3.777, 7.34, -8.877], [2.097, 7.545, -7.071], [0.429, 2.528, -7.07], [0.429, 7.544, -7.072], [2.089, 2.528, -7.064], [0.488, 5.035, -6.992], [2.033, 5.034, -6.987], [0.097, 1.26, -6.272], [2.419, 1.26, -6.268], [2.422, 6.298, -6.239], [0.095, 6.296, -6.244], [0.097, 3.776, -6.241], [2.42, 3.773, -6.238], [3.78, 6.295, -5.429], [3.777, 1.261, -5.443], [3.777, 3.779, -5.429], [1.256, 1.261, -5.264], [1.258, 3.767, -5.235], [1.256, 6.306, -5.239], [3.777, 5.039, -4.5], [3.777, 2.518, -4.505], [3.777, 7.556, -4.506], [1.259, 2.515, -4.402], [1.258, 0.003, -4.403], [1.258, 5.038, -4.398], [2.518, 0.0, -3.561], [2.518, 2.518, -3.561], [2.518, 5.036, -3.561], [0.0, 0.0, -3.561], [0.0, 2.518, -3.561], [0.0, 5.036, -3.561], [2.518, 1.259, -2.67], [2.518, 3.777, -2.67], [2.518, 6.294, -2.67], [0.0, 1.259, -2.67], [0.0, 3.777, -2.67], [5.036, 6.294, -2.67], [3.777, 6.294, -1.78], [3.777, 1.259, -1.78], [3.777, 3.777, -1.78], [1.259, 6.294, -1.78], [1.259, 1.259, -1.78], [1.259, 3.777, -1.78], [3.777, 7.553, -0.89], [3.777, 2.518, -0.89], [3.777, 5.036, -0.89], [1.259, 7.553, -0.89], [1.259, 2.518, -0.89], [1.259, 5.036, -0.89], [0.0, 5.036, 0.0], [0.0, 0.0, 0.0], [0.0, 2.518, 0.0], [2.518, 5.036, 0.0], [2.518, 0.0, 0.0], [2.518, 2.518, 0.0], [0.0, 6.294, 0.89], [0.0, 1.259, 0.89], [0.0, 3.777, 0.89], [2.518, 6.294, 0.89], [2.518, 1.259, 0.89], [2.518, 3.777, 0.89], [1.259, 3.777, 1.78], [1.259, 6.294, 1.78], [1.259, 1.259, 1.78], [3.777, 3.777, 1.78], [3.777, 6.294, 1.78], [3.777, 1.259, 1.78], [1.259, 5.036, 2.67], [1.259, 7.553, 2.67], [1.259, 2.518, 2.67], [3.777, 5.036, 2.67], [3.777, 7.553, 2.67], [3.777, 2.518, 2.67], [2.518, 2.518, 3.561], [2.518, 5.036, 3.561], [2.518, 0.0, 3.561], [5.036, 2.518, 3.561], [5.036, 5.036, 3.561], [5.036, 0.0, 3.561], [2.503, 3.78, 4.445], [2.51, 1.255, 4.448], [2.508, 6.297, 4.451], [0.012, 1.255, 4.451], [0.008, 3.776, 4.45], [0.01, 6.297, 4.451], [3.774, 1.252, 5.286], [3.767, 3.778, 5.283], [3.777, 6.303, 5.291], [1.26, 3.775, 5.395], [1.265, 1.254, 5.4], [1.26, 6.298, 5.401], [3.769, 2.507, 6.115], [3.778, 5.049, 6.124], [3.781, 7.555, 6.15], [1.258, 5.033, 6.325], [1.258, 2.518, 6.323], [1.27, 0.001, 6.34], [4.928, 2.512, 7.097], [4.931, 5.044, 7.133], [2.61, 5.04, 7.148], [2.627, 7.554, 7.162], [2.599, 2.513, 7.164], [4.954, 7.559, 7.168], [3.041, 3.778, 7.84], [4.522, 3.773, 7.871], [4.582, 1.284, 7.921], [2.966, 6.293, 7.965], [3.016, 1.258, 7.952], [4.586, 6.284, 7.965], [1.177, 6.178, 9.598], [0.2, 2.748, 9.835], [2.817, 0.978, 10.321], [2.569, 3.961, 11.264], [0.184, 0.276, 12.041], [0.026, 4.965, 12.885], [2.595, 3.26, 14.371], [2.677, 0.255, 14.648], [0.106, 4.366, 15.856], [0.137, 1.325, 16.083], [2.633, 7.307, 17.759], [2.6, 4.286, 18.126]]}, "structure_relaxed_in_r2scan": {"lattice_angstrom": [[5.035, 0.0, 0.0], [0.0, 7.553, 0.0], [-1.412, -0.283, 31.147]], "species": ["Bi", "In", "In", "Bi", "Bi", "C", "C", "C", "C", "C", "C", "C", "C", "C", "C", "C", "C", "C", "C", "C", "C", "C", "C", "C", "C", "C", "C", "C", "C", "C", "C", "C", "C", "C", "C", "C", "C", "C", "C", "C", "C", "C", "C", "C", "C", "C", "C", "C", "C", "C", "C", "C", "C", "C", "C", "C", "C", "C", "C", "C", "C", "C", "C", "C", "C", "C", "C", "C", "C", "C", "C", "C", "C", "C", "C", "C", "C", "C", "C", "C", "C", "C", "C", "C", "C", "C", "C", "C", "C", "C", "C", "C", "C", "C", "C", "C", "C", "C", "C", "C", "C", "C", "C", "C", "C", "C", "C", "C", "C", "C", "C", "C", "C", "In", "In", "In", "Bi", "Bi", "In", "In", "Bi", "Bi", "In", "In", "Bi"], "cartesian_positions_angstrom": [[1.598, 1.243, -12.034], [1.502, 5.788, -11.798], [1.172, 5.038, -9.106], [3.775, 2.731, -8.859], [3.778, 7.361, -8.848], [2.114, 7.545, -7.072], [0.409, 2.533, -7.066], [0.407, 7.544, -7.07], [2.112, 2.531, -7.068], [0.436, 5.036, -7.007], [2.079, 5.038, -7.014], [0.087, 1.261, -6.267], [2.435, 1.262, -6.268], [2.432, 6.299, -6.242], [0.086, 6.298, -6.239], [0.084, 3.778, -6.237], [2.433, 3.778, -6.242], [3.777, 6.298, -5.427], [3.778, 1.26, -5.435], [3.776, 3.778, -5.423], [1.261, 1.26, -5.27], [1.26, 3.772, -5.246], [1.259, 6.301, -5.247], [3.776, 5.039, -4.5], [3.776, 2.519, -4.503], [3.776, 7.554, -4.502], [1.259, 2.516, -4.408], [1.259, 0.004, -4.408], [1.259, 5.037, -4.403], [2.518, 0.0, -3.561], [2.518, 2.518, -3.561], [2.518, 5.036, -3.561], [0.0, 0.0, -3.561], [0.0, 2.518, -3.561], [0.0, 5.036, -3.561], [2.518, 1.259, -2.67], [2.518, 3.777, -2.67], [2.518, 6.294, -2.67], [0.0, 1.259, -2.67], [0.0, 3.777, -2.67], [5.036, 6.294, -2.67], [3.777, 6.294, -1.78], [3.777, 1.259, -1.78], [3.777, 3.777, -1.78], [1.259, 6.294, -1.78], [1.259, 1.259, -1.78], [1.259, 3.777, -1.78], [3.777, 7.553, -0.89], [3.777, 2.518, -0.89], [3.777, 5.036, -0.89], [1.259, 7.553, -0.89], [1.259, 2.518, -0.89], [1.259, 5.036, -0.89], [0.0, 5.036, 0.0], [0.0, 0.0, 0.0], [0.0, 2.518, 0.0], [2.518, 5.036, 0.0], [2.518, 0.0, 0.0], [2.518, 2.518, 0.0], [0.0, 6.294, 0.89], [0.0, 1.259, 0.89], [0.0, 3.777, 0.89], [2.518, 6.294, 0.89], [2.518, 1.259, 0.89], [2.518, 3.777, 0.89], [1.259, 3.777, 1.78], [1.259, 6.294, 1.78], [1.259, 1.259, 1.78], [3.777, 3.777, 1.78], [3.777, 6.294, 1.78], [3.777, 1.259, 1.78], [1.259, 5.036, 2.67], [1.259, 7.553, 2.67], [1.259, 2.518, 2.67], [3.777, 5.036, 2.67], [3.777, 7.553, 2.67], [3.777, 2.518, 2.67], [2.518, 2.518, 3.561], [2.518, 5.036, 3.561], [2.518, 0.0, 3.561], [5.036, 2.518, 3.561], [5.036, 5.036, 3.561], [5.036, 0.0, 3.561], [2.507, 3.78, 4.447], [2.507, 1.256, 4.447], [2.51, 6.294, 4.452], [0.009, 1.259, 4.451], [0.009, 3.776, 4.452], [0.01, 6.294, 4.453], [3.771, 1.257, 5.288], [3.768, 3.779, 5.289], [3.777, 6.292, 5.295], [1.264, 3.778, 5.394], [1.264, 1.26, 5.394], [1.264, 6.292, 5.397], [3.762, 2.518, 6.127], [3.776, 5.033, 6.144], [3.782, 7.553, 6.139], [1.259, 5.033, 6.33], [1.258, 2.52, 6.321], [1.263, -0.0, 6.325], [4.94, 2.515, 7.079], [4.95, 5.03, 7.14], [2.604, 5.039, 7.156], [2.615, 7.551, 7.14], [2.599, 2.51, 7.176], [4.954, 7.553, 7.141], [3.011, 3.782, 7.936], [4.601, 3.76, 7.899], [4.604, 1.273, 7.907], [2.949, 6.301, 7.947], [2.995, 1.242, 7.95], [4.595, 6.288, 7.964], [1.091, 6.281, 9.557], [0.388, 2.494, 9.677], [2.894, 0.848, 10.268], [2.77, 3.971, 10.389], [0.159, 0.178, 12.064], [0.2, 4.62, 12.571], [2.981, 3.125, 14.305], [2.815, 0.108, 14.806], [0.624, 4.467, 15.752], [0.282, 1.396, 16.1], [2.733, 7.207, 17.843], [2.458, 4.1, 18.226]]}}, {"contact_face": "(100)", "contact_strains_percent": [3.6, -5.8], "area_angstrom2": 25.4, "formula": "C80Bi6In6", "electron_barrier_eV": 4.42, "hole_barrier_eV": 0.87, "interface_energy_J_per_m2": 4.56, "k_mesh": [6, 6, 1], "largest_force_eV_per_angstrom": 0.113, "relaxation_settled": true, "thickest_mixed_layer_angstrom": 0.0, "contact_atoms": 12, "contact_atoms_over_3.6_angstrom_from_the_semiconductors": 8, "structure_from_the_learned_potential": {"lattice_angstrom": [[5.035, 0.0, 0.0], [0.0, 5.035, 0.0], [0.067, -1.928, 32.857]], "species": ["Bi", "In", "In", "Bi", "C", "C", "C", "C", "C", "C", "C", "C", "C", "C", "C", "C", "C", "C", "C", "C", "C", "C", "C", "C", "C", "C", "C", "C", "C", "C", "C", "C", "C", "C", "C", "C", "C", "C", "C", "C", "C", "C", "C", "C", "C", "C", "C", "C", "C", "C", "C", "C", "C", "C", "C", "C", "C", "C", "C", "C", "C", "C", "C", "C", "C", "C", "C", "C", "C", "C", "C", "C", "C", "C", "C", "C", "C", "C", "C", "C", "C", "C", "C", "C", "In", "Bi", "In", "Bi", "Bi", "In", "In", "Bi"], "cartesian_positions_angstrom": [[2.483, 3.514, -12.272], [5.012, 0.428, -12.272], [0.002, 2.464, -9.936], [2.517, 0.358, -9.842], [3.794, 2.99, -7.933], [1.252, 2.989, -7.933], [3.757, 4.559, -7.909], [1.284, 4.557, -7.915], [5.042, 4.969, -7.167], [2.52, 2.591, -7.173], [0.003, 2.628, -7.122], [2.518, 4.919, -7.081], [0.008, 1.274, -6.324], [2.527, 1.252, -6.323], [0.004, 3.787, -6.131], [2.521, 3.762, -6.121], [1.266, 1.257, -5.392], [3.786, 1.261, -5.389], [3.783, 3.778, -5.284], [1.26, 3.777, -5.282], [1.258, 2.508, -4.448], [1.258, 0.011, -4.444], [3.778, 2.512, -4.451], [3.777, 0.011, -4.449], [2.518, 2.518, -3.561], [2.518, 0.0, -3.561], [0.0, 2.518, -3.561], [0.0, 0.0, -3.561], [2.518, 3.777, -2.67], [2.518, 1.259, -2.67], [0.0, 3.777, -2.67], [0.0, 1.259, -2.67], [3.777, 1.259, -1.78], [3.777, 3.777, -1.78], [1.259, 1.259, -1.78], [1.259, 3.777, -1.78], [3.777, 2.518, -0.89], [3.777, 5.036, -0.89], [1.259, 2.518, -0.89], [1.259, 5.036, -0.89], [0.0, 0.0, 0.0], [0.0, 2.518, 0.0], [2.518, 0.0, 0.0], [2.518, 2.518, 0.0], [0.0, 1.259, 0.89], [0.0, 3.777, 0.89], [2.518, 1.259, 0.89], [2.518, 3.777, 0.89], [1.259, 3.777, 1.78], [1.259, 1.259, 1.78], [3.777, 3.777, 1.78], [3.777, 1.259, 1.78], [1.259, 0.0, 2.67], [1.259, 2.518, 2.67], [3.777, 0.0, 2.67], [3.777, 2.518, 2.67], [2.518, 2.518, 3.561], [2.518, 0.0, 3.561], [5.036, 2.518, 3.561], [5.036, 0.0, 3.561], [2.52, 1.274, 4.449], [2.512, 3.76, 4.452], [-0.003, 3.759, 4.447], [5.029, 1.276, 4.448], [1.258, 1.269, 5.329], [3.776, 3.762, 5.331], [3.772, 1.275, 5.338], [1.251, 3.755, 5.337], [3.77, -0.002, 6.166], [1.254, -0.002, 6.167], [3.772, 2.522, 6.284], [1.256, 2.507, 6.288], [2.51, 5.021, 7.004], [5.029, 0.013, 7.008], [2.514, 2.505, 7.209], [-0.005, 2.528, 7.21], [2.517, 1.14, 7.983], [5.04, 3.89, 7.992], [2.518, 3.848, 8.053], [5.028, 1.183, 8.055], [1.245, 4.243, 8.81], [3.794, 4.239, 8.804], [3.755, 0.772, 8.8], [1.274, 0.778, 8.795], [5.033, 3.558, 10.737], [2.52, 1.241, 10.891], [2.538, 3.49, 13.111], [0.022, 0.323, 13.275], [2.53, 1.645, 15.696], [5.054, 3.431, 15.671], [2.562, 3.541, 18.117], [5.083, 0.334, 18.101]]}, "structure_relaxed_in_r2scan": {"lattice_angstrom": [[5.035, 0.0, 0.0], [0.0, 5.035, 0.0], [0.051, -1.848, 32.86]], "species": ["Bi", "In", "In", "Bi", "C", "C", "C", "C", "C", "C", "C", "C", "C", "C", "C", "C", "C", "C", "C", "C", "C", "C", "C", "C", "C", "C", "C", "C", "C", "C", "C", "C", "C", "C", "C", "C", "C", "C", "C", "C", "C", "C", "C", "C", "C", "C", "C", "C", "C", "C", "C", "C", "C", "C", "C", "C", "C", "C", "C", "C", "C", "C", "C", "C", "C", "C", "C", "C", "C", "C", "C", "C", "C", "C", "C", "C", "C", "C", "C", "C", "C", "C", "C", "C", "In", "Bi", "In", "Bi", "Bi", "In", "In", "Bi"], "cartesian_positions_angstrom": [[2.467, 3.427, -12.183], [5.011, 0.417, -12.263], [0.003, 2.361, -9.838], [2.52, 0.368, -9.826], [3.795, 2.974, -7.94], [1.243, 2.976, -7.939], [3.753, 4.568, -7.934], [1.282, 4.568, -7.932], [5.035, 4.973, -7.186], [2.519, 2.582, -7.179], [0.001, 2.624, -7.112], [2.518, 4.921, -7.092], [0.001, 1.268, -6.334], [2.516, 1.249, -6.327], [-0.0, 3.792, -6.14], [2.519, 3.758, -6.129], [1.257, 1.258, -5.398], [3.778, 1.256, -5.4], [3.778, 3.774, -5.29], [1.258, 3.775, -5.291], [1.256, 2.508, -4.451], [1.26, 0.008, -4.45], [3.78, 2.506, -4.451], [3.775, 0.008, -4.45], [2.518, 2.518, -3.561], [2.518, 0.0, -3.561], [0.0, 2.518, -3.561], [0.0, 0.0, -3.561], [2.518, 3.777, -2.67], [2.518, 1.259, -2.67], [0.0, 3.777, -2.67], [0.0, 1.259, -2.67], [3.777, 1.259, -1.78], [3.777, 3.777, -1.78], [1.259, 1.259, -1.78], [1.259, 3.777, -1.78], [3.777, 2.518, -0.89], [3.777, 5.036, -0.89], [1.259, 2.518, -0.89], [1.259, 5.036, -0.89], [0.0, 0.0, 0.0], [0.0, 2.518, 0.0], [2.518, 0.0, 0.0], [2.518, 2.518, 0.0], [0.0, 1.259, 0.89], [0.0, 3.777, 0.89], [2.518, 1.259, 0.89], [2.518, 3.777, 0.89], [1.259, 3.777, 1.78], [1.259, 1.259, 1.78], [3.777, 3.777, 1.78], [3.777, 1.259, 1.78], [1.259, 0.0, 2.67], [1.259, 2.518, 2.67], [3.777, 0.0, 2.67], [3.777, 2.518, 2.67], [2.518, 2.518, 3.561], [2.518, 0.0, 3.561], [5.036, 2.518, 3.561], [5.036, 0.0, 3.561], [2.52, 1.275, 4.452], [2.52, 3.763, 4.454], [0.003, 3.761, 4.45], [5.037, 1.274, 4.451], [1.261, 1.275, 5.34], [3.783, 3.764, 5.342], [3.777, 1.274, 5.341], [1.258, 3.764, 5.343], [3.78, 0.002, 6.175], [1.262, 0.004, 6.176], [3.78, 2.519, 6.291], [1.261, 2.517, 6.294], [2.521, 5.022, 7.016], [5.038, 0.02, 7.024], [2.522, 2.51, 7.223], [0.002, 2.531, 7.224], [2.519, 1.152, 7.995], [5.038, 3.886, 7.994], [2.52, 3.842, 8.061], [5.037, 1.201, 8.076], [1.248, 4.24, 8.812], [3.792, 4.239, 8.812], [3.759, 0.785, 8.815], [1.28, 0.786, 8.816], [5.037, 3.556, 10.668], [2.522, 1.208, 10.9], [2.524, 3.437, 13.103], [0.004, 0.248, 13.205], [2.528, 1.63, 15.67], [5.048, 3.403, 15.654], [2.534, 3.434, 18.18], [5.047, 0.263, 18.028]]}}], "run_times": ["structure search with the learned potential PET-MAD, 3 runs (92 to 136 atoms): 649 to 836 s each on 16 vCPUs (AMD EPYC).", "r²SCAN relaxation in our DFT code, 2 runs (92 to 100 atoms): 85 to 261 s each on 16 vCPUs (AMD EPYC, Intel Xeon).", "r²SCAN single point in our DFT code (100 atoms): 244 s on 16 vCPUs (Intel Xeon).", "r²SCAN single point in our DFT code (92 atoms): 37 s on 16 vCPUs (AMD EPYC).", "structure search with the learned potential PET-MAD (125 atoms): 1,022 s on 16 vCPUs (Intel Xeon).", "r²SCAN relaxation of a contact's cell in our DFT code (125 atoms): 132 s on 16 vCPUs (AMD EPYC).", "r²SCAN single point of a contact's cell in our DFT code (125 atoms): 41 s on 16 vCPUs (AMD EPYC).", "r²SCAN single point of the bulk semiconductor in our DFT code (2 atoms): 4 s on 16 vCPUs (AMD EPYC).", "r²SCAN single points of the bulk references in our DFT code, 4 runs (1 to 4 atoms): 5 to 8 s each on 8 vCPUs (AMD EPYC, Intel Xeon)."]}